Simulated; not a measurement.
{"formula": "AgCu2O4", "space_group": "I4_1/a", "property": "magnetic ground state among collinear orders", "method": {"name": "r²SCAN", "program": "dft", "known_error": "On oxides and halides that come out as metals without a U in our tests, it told rightly whether a magnet has a net moment or is an antiferromagnet in 25 of 44, and gave moments to 32 of 38 that have no magnetic order. Its competing phases and elements may have used any of our builds. Put on one zero, their energies agreed within 0.13 meV per atom in nine of ten, but about one magnetic run in fifty ended in another state."}, "notes": ["r²SCAN binds monovalent Cu in oxides too weakly against divalent Cu and the metal, by about 0.1 eV for each Cu atom in our test against measurement. So it makes Cu₂O unstable against CuO and Cu, though the real one is stable."], "caution": "Some of these results are doubtful; see the notes after them.", "structure": {"origin_choice": 2, "cell": {"a": 5.465, "c": 10.087}, "sites": [["Ag", "4a", 0, 0.25, 0.125], ["Cu", "8d", 0, 0, 0.5], ["O", "16f", 0.1911, 0.0265, 0.3508]], "relaxed_in": "r²SCAN", "starting_structure": "a calculated one from the Alexandria database"}, "values": {"magnetic_order": "none", "kind_of_order_is_decided_in_this_method": true, "net_moment_μB_per_formula_unit": 0.0}, "ground_state": {"method": "r²SCAN", "program": "dft", "energy_above_hull_meV_per_atom": 59}, "notes_on_the_results": {"notes": ["No lower state came from starting with parallel or opposed spins.", "By the formula's charges, there are holes on its Cu, its Ag or its anions, which r²SCAN may spread too far. So the real crystal may have moments or a gap, as most other salts with such holes do in our calculations."]}}